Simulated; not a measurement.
{"formula": "MnFeZnN", "space_group": "R3m", "property": "relaxed structure and formation energy", "method": {"name": "r²SCAN", "program": "dft", "known_error": "On magnetic metals in our tests, it missed measured formation enthalpies by 0.08 eV per atom and volumes by 2% on average. Its competing phases and elements may have used any of our builds. Put on one zero, their energies agreed within 0.13 meV per atom in nine of ten, but about one magnetic run in fifty ended in another state."}, "notes": ["A learned potential took the relaxation's first steps, and DFT finished it. No distortion of lower symmetry was looked for, except any that an order of spins or orbitals brings, so the crystal may be unstable against one.", "The hull is built from a list of measured and predicted phases of these elements, in the same method. Most of those were relaxed by a learned potential and then loosely by DFT, which in a few left the potential's cell as it was.", "In our tests the cohesive energies of 22 transition metals missed by 0.4 eV per atom on average, and a compound carries its elements' errors in proportion.", "The states at the Fermi level are averaged over about 0.1 eV.", "Our list of phases has no other structure of this formula, so none was compared.", "r²SCAN can give a metal moments that are too large, or that the real one lacks, and can choose the wrong order.", "r²SCAN puts the magnetic metals Cr, Fe and Co too low in energy beside many of their compounds, so this crystal's energy above the hull may be too high."], "values": {"formation_energy_eV_per_atom": -0.16, "energy_above_hull_meV_per_atom": 144, "cohesive_energy_eV_per_atom": 3.7, "band_gap_eV": 0.0, "states_at_fermi_level_per_eV_per_atom": 0.5, "unenhanced_sommerfeld_coefficient_mJ_per_K2_per_mol_of_atoms": 1.17, "density_g_per_cm3": 6.87, "volume_Å3_per_atom": 11.49, "magnetic_order": "antiferromagnetic", "kind_of_order_is_decided_in_this_method": true, "net_moment_μB_per_formula_unit": 0.0, "dimensions_of_bonding": 3, "is_polar": true, "nearest_neighbours_Å": {"Fe–N": 1.99, "Mn–N": 2.01, "Fe–Zn": 2.68}, "neighbours": {"Mn": "3 N at 2.01 Å, 3 Zn at 2.71 Å, 3 Fe at 2.82 Å and 6 Mn at 2.84 Å", "Fe": "3 N at 1.99 Å, 3 Zn at 2.68 Å, 3 Mn at 2.82 Å and 6 Fe at 2.84 Å", "Zn": "3 Fe at 2.68 Å, 3 Mn at 2.71 Å and 6 Zn at 2.84 Å", "N": "3 Fe at 1.99 Å and 3 Mn at 2.01 Å [NFe₃Mn₃ octahedron]"}, "lowest_mixture_of_other_formulas": [{"formula": "MnN", "space_group": "Fm-3m", "share_of_atoms": 0.5, "formation_energy_eV_per_atom": -0.587, "structure_is_from": "the Materials Project"}, {"formula": "Fe4Zn9", "space_group": "I-43m", "share_of_atoms": 0.361, "formation_energy_eV_per_atom": -0.031, "structure_is_from": "the Materials Project"}, {"formula": "Fe", "share_of_atoms": 0.139}], "energy_above_that_mixture_meV_per_atom": 144}, "structure": {"cell": {"a": 2.842, "c": 19.719}, "sites": [["Mn", "3a", 0, 0, 0], ["Fe", "3a", 0, 0, 0.217], ["Zn", "3a", 0, 0, 0.4428], ["N", "3a", 0, 0, 0.6079]], "relaxed_in": "r²SCAN", "before_relaxation": {"source": "a calculated one from the Alexandria database", "space_group": "R3m", "cell": {"a": 2.787, "c": 19.17}, "sites": [["Mn", "3a", 0, 0, 0], ["Fe", "3a", 0, 0, 0.221], ["Zn", "3a", 0, 0, 0.4447], ["N", "3a", 0, 0, 0.6111]]}}, "notes_on_the_results": {"notes": ["Through its 3 N, Mn shares edges with 3 Fe, and corners with 6 Mn (Mn–N–Mn 90°) and 3 Fe. Through its 3 N, Fe shares edges with 3 Mn, and corners with 3 Mn and 6 Fe (Fe–N–Fe 91°). That count leaves out Zn.", "The formation energy is relative to antiferromagnetic δ-Mn (lower in r²SCAN than its usual form), ferromagnetic bcc Fe, hcp Zn and N₂ molecules.", "In its magnetic order, a distortion strains the crystal by up to 2.1% and shifts atoms by up to 0.06 Å, which is averaged out in the structure that is given. Before that averaging, Fe has 3 N (1 at 1.90 and 2 at 2.05 Å); Mn has 3 N (1 at 1.96 and 2 at 2.03 Å)."]}, "run_times": {"relaxation_and_ground_state": ["The learned potential PET-OMat, first guess at the structure, which DFT may not use (4 atoms): 9 s on 4 vCPUs (AMD EPYC).", "r²SCAN single point, 24 runs: from 5 s (4 atoms, 784 k-points, light settings) to 21 s (8 atoms, 392 k-points, spin-polarised, light settings) on 4 vCPUs, summing to 4.3 min.", "r²SCAN single point, 6 runs (spin-polarised): from 7 s (8 atoms, 392 k-points, light settings) to 21 s (8 atoms, 968 k-points) on 16 vCPUs (AMD EPYC), summing to 74 s.", "r²SCAN relaxation, 2 runs (4 atoms, spin-polarised): 24 s (968 k-points, 7 steps) and 27 s (1,024 k-points, 8 steps) on 4 vCPUs (AMD EPYC).", "r²SCAN relaxation, 8 runs (spin-polarised): from 9 s (8 atoms, 484 k-points, 6 steps) to 32 s (16 atoms, 224 k-points, 8 steps) on 16 vCPUs (AMD EPYC), summing to 2.9 min.", "r²SCAN single point with band energies (8 atoms, 968 k-points, bands at 628 k-points, spin-polarised): 21 s on 16 vCPUs (AMD EPYC).", "Together these used 92 vCPU-minutes."]}}